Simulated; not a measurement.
{"formula": "Tb8CoGa3", "space_group": "P6_3mc", "property": "a calculation that gave no result", "of": {"calculation": "harmonic phonons", "settings": {"functional": "r2SCAN", "listed": true, "wide": true}}, "method": {"name": "harmonic phonons, for the crystal as relaxed in r²SCAN", "program": "our DFT code"}, "notes": ["The remaining notes are on the crystal's structure and ground state.", "Tb is calculated as trivalent, with its 4f electrons held in the core, so their moment and levels are left out. Its PAW file is pslibrary's, regenerated with an added f projector that was set by agreement with VASP.", "r²SCAN can choose the wrong magnetic order, or give one to a crystal that really has none."], "caution": "Some of these results are doubtful; see the notes after them.", "structure": {"cell": {"a": 10.008, "c": 6.937}, "sites": [["Tb", "2a", 0, 0, 0], ["Tb", "2b", "1/3", "2/3", 0.0994], ["Tb", "6c", 0.1722, 0.8278, 0.7802], ["Tb", "6c", 0.4631, 0.5369, 0.4802], ["Co", "2b", "1/3", "2/3", 0.7132], ["Ga", "6c", 0.1639, 0.8361, 0.2294]], "relaxed_in": "r²SCAN", "starting_structure": "a calculated one from the Materials Project"}, "ground_state": {"method": "r²SCAN", "program": "our DFT code", "energy_above_hull_meV_per_atom": 0, "magnetic_order_without_4f_moments": "antiferromagnetic", "kind_of_order_is_decided_in_this_method": false}, "notes_on_the_results": {"notes": ["Those differ slightly, which adds to the error of any difference between the runs, and can by itself fail a check.", "No spectrum is given, since one of its calculations didn't finish.", "The remaining notes are on the crystal's structure and ground state.", "The magnetic order is undecided, since the lowest states are too close to rank with confidence. DFT often gives a metal weak moments, outside its 4f shells, that the real one lacks, so this one's may not be real.", "Calculated moments can open a gap as narrow as this crystal's in one that is really a metal, as r²SCAN's do in TaSe₂, though a real gap may also be wider."]}, "run_times": {"this_calculation": ["Our DFT code, r²SCAN single point, 13 runs (48 atoms, 36 k-points, spin-polarised): 2.7 to 9.8 min each on 16 vCPUs, summing to 84 min.", "Our DFT code, r²SCAN single point, 3 runs (96 atoms, 18 k-points, spin-polarised): 3.2 to 5.0 h each on 16 vCPUs (Intel Xeon), summing to 13 h.", "Our DFT code, r²SCAN single point, unfinished (96 atoms, 18 k-points, spin-polarised): 5.5 h on 16 vCPUs (Intel Xeon).", "Together these used 320 vCPU-hours."]}}